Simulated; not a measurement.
{"step": "CH2* → CH* + H*", "face": "NiAl(110)", "about": "Part of a network of reactions for the thermal atomic layer deposition of NiAl on itself. The slab was cut from the crystal at rev-vdW-DF2's lattice (a = 2.881 Å), and is 6.2 Å thick, with its lowest 50% of atoms held and Al and Ni outermost. In rev-vdW-DF2 it had the lowest surface energy of 8 endings of 5 low-index faces that aren't polar, each in its smallest cell, at chemical potentials midway between those of the film's equilibria with its two neighbouring solids. In rev-vdW-DF2's tests of this slab with Cl, CO and an adatom, a finer k-mesh than the energies' moved an energy of adsorption by up to 0.02 eV (1.2%), a wider cell (where the site was the same) by 0.01 eV (1.1%), and more held layers by 0.04 eV (2.9%), where the percentages are of those energies' mean size.", "method": "Plane-wave PAW DFT in our DFT code. rev-vdW-DF2 made the structures and vibrations, from starts that learned potentials proposed, and r²SCAN+rVV10, optB88-vdW and RPBE are single points on those structures. optB88-vdW is close kin to rev-vdW-DF2, so their agreement shows little, and RPBE has no dispersion, so it binds large fragments too weakly. A star marks what is adsorbed. Each fragment is alone in its cell on a clean face, where a film that grows is crowded and rough. Energies are electronic, with no zero-point energy unless they say so. The slab is Al32Ni32, with its lowest 32 atoms held, in a cell of 0.94 nm² by 22.5 Å, with a dipole correction. Its k-mesh is 2×2 shifted for structures and 3×3 for energies, which are extrapolated from a Gaussian smearing of 0.2 eV. Each energy had a search for lower electronic states. rev-vdW-DF2's also tested for a magnet, and the other methods have spin only where it found one. Wavenumbers are with the slab held still, so by the reduced mass the stretch of a bond to one of its atoms is too low, by up to about half where that atom is much the lighter. Reactants and products are each at their lowest found, and apart, from runs that aren't among those timed here. Atoms count as bonded within 1.22 times the sum of their covalent radii plus 0.1 Å, and hollows of different stacking aren't told apart.", "search": "The learned potential PET-MAD began 18 scans and 40 guesses with the bonds half made, and refined the lowest, which it also tried at 24 other places. Another learned potential climbed from 32 copies of the lowest tops. DFT tried 1 of the lowest paths, and a lower one may exist. Moves between sites and conformers are taken to be faster than the step. One calculator jumped between all these structures, which is the likely cause of any warning on its trajectory's energy.", "known_errors": ["Against 15 barriers of small molecules on Ru, Rh, Ir and NiAl, derived from measurements (three are those of functionals that match molecular beams, one of them RPBE), the mean absolute error was 0.41 eV (46% of the mean size) in rev-vdW-DF2, 0.50 (55%) in r²SCAN+rVV10, 0.35 (39%) in optB88-vdW and 0.16 (18%) in RPBE. On average rev-vdW-DF2 put the 7 from the gas 0.56 eV (77%) too low, the 5 splittings on the surface 0.29 eV (31%) too low and the 3 recombinations 0.28 eV (22%) too high. In rev-vdW-DF2, 29 differences between them of over 0.2 eV (0.87 on average) were 58% off, and 86% had the right sign. So rev-vdW-DF2 missed our pass mark (0.2 eV and 25%, with differences under 50% off and 85% right in sign). RPBE met it. Trends between faces are barely tested. No measured case had a halogen, a precursor or a large ligand, or was on Mo or a silicide.", "A random 162 steps were searched again on PET-MAD alone, about three times as hard and from another seed. In rev-vdW-DF2 its top was over 0.1 eV lower (about 14% of a typical barrier) in 24, and that much higher in 11. Only 10 of the lower ones were converged saddles that lead to the products, and those were at most 0.5 eV lower.", "As a test of the program alone, VASP made r²SCAN+rVV10 single points on the same structures for 1099 steps of smaller fragments without spin. Its barriers differed from our DFT code's by a mean 0.004 eV (0.6% of their mean size), and by at most 0.03."], "outcome": "The top is a saddle that was converged on DFT's forces, with a negative curvature along its mode. DFT relaxations from its two sides gave the structures before and after it. Those could stop at 0.05 eV/Å, so either may be a shelf and no true minimum.", "top_above_the_reactants_eV": {"rev-vdW-DF2": 0.29, "r²SCAN+rVV10": 0.27, "optB88-vdW": 0.34, "RPBE": 0.3, "range": "0.07 eV, 23% of their mean size (0.07 eV without RPBE)"}, "reaction_energy_eV": {"rev-vdW-DF2": -0.35, "r²SCAN+rVV10": -0.42, "optB88-vdW": -0.31, "RPBE": -0.32, "range": "0.11 eV, 31% of their mean size (0.11 eV without RPBE)", "signs": "agree"}, "rates": {"about": "By transition-state theory, at kT/h over the highest in free energy of the top and the two sides, with no tunnelling, diffusion or count of equivalent paths. Where two fragments meet, a constant is per site, and is to be multiplied by both coverages. The adsorbate's atoms vibrate harmonically on a rigid slab, with imaginary modes and those under 50 cm⁻¹ raised to that, which understates the entropy of what is loosely bound.", "°C": [200, 300, 400], "forward": {"rev-vdW-DF2_zero_point_change_to_the_top_eV": -0.09, "rev-vdW-DF2_prefactor_over_the_top_at_300_°C_per_s": "7.4e+12", "log10_rate_constant_per_s": {"rev-vdW-DF2": [10.6, 11.1, 11.4], "r²SCAN+rVV10": [10.8, 11.2, 11.5], "optB88-vdW": [10.1, 10.6, 11.0], "RPBE": [10.5, 11.0, 11.3], "range": [0.7, 0.6, 0.5], "range_without_RPBE": [0.7, 0.6, 0.5]}}, "backward": {"rev-vdW-DF2_zero_point_change_to_the_top_eV": -0.01, "rev-vdW-DF2_prefactor_over_the_top_at_300_°C_per_s": "1.6e+13", "log10_rate_constant_per_s": {"rev-vdW-DF2": [6.5, 7.7, 8.6], "r²SCAN+rVV10": [5.8, 7.1, 8.1], "optB88-vdW": [6.3, 7.5, 8.4], "RPBE": [6.6, 7.8, 8.6], "range": [0.8, 0.7, 0.5], "range_without_RPBE": [0.7, 0.6, 0.5]}}}, "in_rev-vdW-DF2": {"apart": {"CH2*": "C to 1 Al and 2 Ni", "CH*": "C to 2 Al and 2 Ni", "H*": "H to 1 Al and 2 Ni"}, "along_the_path": {"before": {"eV_against_the_top_on_the_structures_mesh": -0.22, "parting_C1–H2_Å": 1.17, "bonded": "C to 2 Al and 2 Ni; H to 1 Ni"}, "top": {"eV_against_the_top_on_the_structures_mesh": 0.0, "parting_C1–H2_Å": 1.61, "bonded": "C to 2 Al and 2 Ni; H to 1 Ni"}, "after": {"eV_against_the_top_on_the_structures_mesh": -0.64, "parting_C1–H2_Å": 3.09, "bonded": "C to 2 Al and 2 Ni; H to 2 Ni"}}, "at_the_top": {"bonds_to_the_slab_Å": {"C1–Ni(s)": [1.96, 2.0], "C1–Al(s)": [2.15, 2.16], "H2–Ni(s)": [1.49]}, "own_bonds_Å": {"C1–H3": 1.1}, "bader_charge_e": -1.28, "bader_charges_e": {"C1": -1.31, "H2": -0.02, "H3": 0.05}, "work_function_eV": {"clean": 4.89, "with_it": 4.68}, "d_band_centre_of_the_bonded_atoms_when_clean_eV": -1.53, "largest_move_of_a_slab_atom_Å": 0.31, "wavenumbers_cm-1": "778i 247 316 435 496 710 998 1935 2956", "structure_Å": "C1 0.00 0.00 0.96; H2 -0.89 -1.25 1.45; H3 0.12 0.18 2.04; Al(s) 1.62 -1.09 0.05; Al(s) -1.57 1.17 0.05; Ni(s) -0.98 -1.38 -0.03; Ni(s) 0.99 1.40 -0.07"}}, "run_times": ["a search for a fragment's poses with the learned potential PET-MAD (67 atoms): 92 s on 16 vCPUs (AMD EPYC).", "a search for a step's saddles with the learned potential PET-MAD (67 atoms): 394 s on 16 vCPUs (AMD EPYC).", "rev-vdW-DF2 search for a saddle and its ends in our DFT code, with the learned potential PET-MAD choosing the steps (67 atoms): 198 s on 16 vCPUs (AMD EPYC).", "rev-vdW-DF2 relaxation of a slab in our DFT code (64 atoms): 23 s on 16 vCPUs (AMD EPYC).", "rev-vdW-DF2 single point on a slab in our DFT code, with a search for lower electronic states, 3 runs (64 to 67 atoms): 11 to 148 s each on 16 vCPUs (AMD EPYC).", "r²SCAN+rVV10 single point on a slab in our DFT code, with a search for lower electronic states, 2 runs (64 to 67 atoms): 71 to 109 s each on 16 vCPUs (AMD EPYC).", "optB88-vdW single point on a slab in our DFT code, with a search for lower electronic states, 2 runs (64 to 67 atoms): 18 to 32 s each on 16 vCPUs (AMD EPYC).", "RPBE single point on a slab in our DFT code, with a search for lower electronic states, 2 runs (64 to 67 atoms): 17 to 21 s each on 16 vCPUs (AMD EPYC).", "searches for saddles and their ends with a learned potential, and not DFT (67 atoms): 18 s on one shared H100.", "rev-vdW-DF2 force constants of an adsorbate by finite differences in our DFT code (67 atoms): 145 s on 16 vCPUs (AMD EPYC)."]}